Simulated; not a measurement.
{"title": "Co-reactant's ligand exchange, on α-cristobalite SiO₂(101) with 4.9 single silanols per nm²: first SiPh(OMe)₃ binds at O–H and loses OMe as MeOH; and in this step H₂O replaces the grafted group's OMe with OH, releasing MeOH, helped by one H₂O from the gas, which passes the proton on", "sort": "co-reactant's ligand exchange", "process": "Steps of this sort occur in a co-reactant's half-cycle of atomic layer deposition. These molecules and this surface are one of many combinations that were calculated for comparison, and need not be a working process.", "equation": "O–SiPh(OMe)₂* + H₂O + H₂O → O–SiPh(OH)(OMe)* + MeOH + H₂O", "notation": "A star marks what is bound to the surface. The atoms before a grafted atom count the surface's hydrogens that its ligands have taken, and it may be bonded to more. Ph is phenyl and OMe is methoxo. Energies from the gas include the helping molecule's own adsorption.", "surface": "α-cristobalite SiO₂(101) with 4.9 single silanols per nm², carrying the product of O–H* + SiPh(OMe)₃ → O–SiPh(OMe)₂* + MeOH. Its Si atom is bonded to one O of the face's own", "molecules": ["SiPh(OMe)₃, trimethoxy(phenyl)silane", "H₂O, water", "MeOH, methanol"], "series": [{"series": "on α-cristobalite SiO₂(101) with 4.9 single silanols per nm²: first a precursor of Si binds at O–H and loses OMe as MeOH; and in this step H₂O replaces the grafted group's OMe with OH, releasing MeOH, helped by one H₂O from the gas, which passes the proton on", "what_changes": "the rest of the precursor", "here": "SiPh(OMe)₃"}, {"series": "on α-cristobalite SiO₂(101) with 4.9 single silanols per nm²: first SiPh(OMe)₃ binds at O–H and loses OMe as MeOH; and in this step H₂O replaces the grafted group's OMe with OH, releasing MeOH, with or without a helper, whose own adsorption counts in energies from the gas", "what_changes": "the helping molecule", "here": "one H₂O from the gas, which passes the proton on"}], "method": {"slab": "The slab was cut from the bulk crystal, with two sheets of tetrahedra. Its lowest layers are held at the bulk's places, and their cut bonds are capped with H. Its top was annealed with the learned potential PET-MAD-S 1.6, and r²SCAN+rVV10 then chose among several forms. The cell has r²SCAN+rVV10's own lattice constants. For this record DFT relaxed all but the 40 held atoms of the slab's 133 (Si₃₃C₈H₂₆O₆₆), in a periodic cell of 12.86 by 12.86 Å at 99° (1.63 nm²) that is 27.5 Å high.", "dft": "Plane-wave PAW DFT in our DFT code, with a cutoff of 540 eV (around which the plane waves fade out), the Γ point alone, Gaussian smearing of 0.01 eV and a dipole correction. Each gas is one molecule in a box, at the same cutoff. Structures were converged on r²SCAN+rVV10's own forces, to 0.03 eV/Å unless a doubt says otherwise, by our optimiser, in which a learned potential only chooses the next point. Each energy is then a single point with a search for lower electronic states, magnetic ones included. The values in HSE06-D3(BJ), rev-vdW-DF2, RPBE and ωB97M-V are such single points on r²SCAN+rVV10's structures, and not those methods' own minima or saddles. RPBE has no dispersion term, so can put a state that dispersion binds, as it does a large adsorbed molecule, far too high.", "search": "Paths were searched with the potential PET-MAD (PET-MAD-S 1.6, learned from r²SCAN without spin), with D3(BJ) added. From 2 choices of reacting atoms it relaxed 224 poses with the bonds half made, tried to climb from 33 of them to saddles, and drove the bonds from 20 other starts, and found 44 paths, repeats included. A second learned potential made 173 further searches for saddles and relaxed 200 poses of the adsorbed gas. 8 of the lowest paths were then tried in DFT. The record gives one that runs downhill from the gas if there is one, and otherwise the lowest, preferring those without side reactions. Each saddle has a negative curvature in DFT, and was followed down on both sides. A lower path, or another reaction altogether, may exist. Any barrier between the gas and the path's start wasn't searched for in DFT.", "zero_point_terms": "They are harmonic, from the vibrations of 15 atoms at and around the reacting bonds, with all the others held. Each is for r²SCAN+rVV10's own states, and needn't suit a method whose value is between others.", "warnings": "The optimiser's points go through the program's interface for dynamics, which can warn of a trajectory's energy whenever the search jumps to an unrelated structure. A real change of electronic state at a given structure shows against its single point, and is then listed as a doubt."}, "known_errors": ["This sort of step missed our check against measurements. Against 4 measured apparent activation energies, of silanes with silica's OH and of water with Al–CH₃, with zero-point terms added, r²SCAN+rVV10 was off by 0.27 eV on average (31% of their mean size), and too low in 2. On the same structures the error was 0.26 eV (30%) in HSE06-D3(BJ), 0.28 eV (33%) in rev-vdW-DF2, 0.48 eV (56%) in RPBE. Of 5 differences over 0.3 eV between those cases, r²SCAN+rVV10 had the right sign in 3, and was off by 0.45 eV (55%) on average. One reference was measured in supercritical CO₂, and one is our slope through two measured rates. No barrier of a metal precursor, or on a nitride, was checked. As a rough test of energies, one molecule's ligand exchanges in r²SCAN+rVV10 released this share of a whole cycle's measured heat, which includes the film's condensation: 72% for Al₂O₃.", "In 97 random steps of this kind, searched with one potential, a second search with twice the tries found a path more than 0.1 eV lower, or one with no barrier, in 16, where barriers averaged 0.9 eV. Three slower ones hadn't ended, and neither search can find a mechanism that wasn't among its routes.", "On our structures, mostly of non-metals, VASP's single points repeated 133 of r²SCAN+rVV10's barriers to 0.008 eV on average (1% of their mean size), and 159 reaction energies to 0.012 eV (1%). A finer k-mesh moved such values by under 0.01 eV on average (under 1%), and by 0.17 eV at most.", "Energies are electronic ones, extrapolated to no smearing, with no zero-point, thermal or entropy terms and no spin–orbit coupling. They hold for this slab and coverage, and the slab's size wasn't varied for this case."], "doubts": ["Some of these results are doubtful; see the notes after them."], "reacting_bonds": {"site_and_mechanism": "at the grafted Si, with H₂O passing the proton on", "bonds_to_form": ["H135–O137", "H138–O125", "Si112–O134"], "bonds_to_break": ["O137–H138", "O134–H135", "Si112–O125"]}, "outcome": "Two saddles were found on the path. The path's largest rise is from the adsorbed complex to the products apart.", "values": [{"quantity": "barrier", "definition": "The energy of saddle 1 less that of the adsorbed complex. It's the path's largest rise from a minimum to a later saddle. The path itself starts 0.66 eV above the latter, and no barrier between those two was calculated. In RPBE and ωB97M-V, another of the path's saddles or minima gives a larger value, which is the one given.", "eV": {"r²SCAN+rVV10": 1.23, "HSE06-D3(BJ)": 1.33, "rev-vdW-DF2": 1.22, "RPBE": 1.48, "ωB97M-V": 1.25}, "agreement": "The slab's 4 methods with dispersion span 0.11 eV, or 9% of r²SCAN+rVV10's value.", "zero_point_term_to_add_eV": {"r²SCAN+rVV10": 0.01}}, {"quantity": "saddle's energy from the gas", "definition": "The energy of saddle 1 less that of the reactants apart. It's negative where the saddle lies below the gas's level. In RPBE and ωB97M-V, another of the path's saddles or minima gives a larger value, which is the one given.", "eV": {"r²SCAN+rVV10": -0.15, "HSE06-D3(BJ)": 0.01, "rev-vdW-DF2": -0.04, "RPBE": 0.87, "ωB97M-V": -0.01}, "agreement": "The slab's 4 methods with dispersion lie on both sides of zero, and span 0.16 eV, or 107% of r²SCAN+rVV10's value. RPBE, without dispersion, has the opposite sign to r²SCAN+rVV10.", "zero_point_term_to_add_eV": {"r²SCAN+rVV10": 0.22}}, {"quantity": "reverse barrier", "definition": "The energy of saddle 1 less that of the path's end. It's the largest such rise on the way back from the path's end. In RPBE and ωB97M-V, another of the path's saddles or minima gives a larger value, which is the one given.", "eV": {"r²SCAN+rVV10": 0.97, "HSE06-D3(BJ)": 0.98, "rev-vdW-DF2": 0.92, "RPBE": 1.02, "ωB97M-V": 1.01}, "agreement": "The slab's 4 methods with dispersion span 0.09 eV, or 9% of r²SCAN+rVV10's value.", "zero_point_term_to_add_eV": {"r²SCAN+rVV10": 0.01}}, {"quantity": "largest rise", "definition": "Each method's own largest rise from one state to a later one, between the reactants and the products, among the states that it calculated. In r²SCAN+rVV10 it's from the adsorbed complex to the products apart.", "eV": {"r²SCAN+rVV10": 1.42, "HSE06-D3(BJ)": 1.35, "rev-vdW-DF2": 1.32, "RPBE": 1.48, "ωB97M-V": 1.34}, "agreement": "The slab's 4 methods with dispersion span 0.10 eV, or 7% of r²SCAN+rVV10's value.", "zero_point_term_to_add_eV": {"r²SCAN+rVV10": -0.15}}, {"quantity": "adsorption energy", "definition": "The energy of the adsorbed complex less that of the reactants apart. It's negative where the gas binds, before it reacts. Only places near the reacting sites were searched.", "eV": {"r²SCAN+rVV10": -1.38, "HSE06-D3(BJ)": -1.32, "rev-vdW-DF2": -1.26, "RPBE": -0.62, "ωB97M-V": -1.26}, "agreement": "The slab's 4 methods with dispersion agree on the sign, and span 0.12 eV, or 9% of r²SCAN+rVV10's value. RPBE, without dispersion, has the same sign as r²SCAN+rVV10.", "zero_point_term_to_add_eV": {"r²SCAN+rVV10": 0.21}}, {"quantity": "reaction energy", "definition": "The energy of the products apart less that of the reactants apart. It's negative where the step releases energy. The surface after was relaxed from this path's end, and may not be in its lowest form.", "eV": {"r²SCAN+rVV10": 0.05, "HSE06-D3(BJ)": 0.03, "rev-vdW-DF2": 0.06, "RPBE": -0.19, "ωB97M-V": 0.08}, "agreement": "The slab's 4 methods with dispersion agree on the sign, and span 0.05 eV. RPBE, without dispersion, has the opposite sign to r²SCAN+rVV10.", "zero_point_term_to_add_eV": {"r²SCAN+rVV10": 0.05}}, {"quantity": "reaction energy to the lowest product found", "definition": "The same equation's energy, to the lowest product of a separate search over sites and conformers, which a learned potential proposed and DFT relaxed. No path to that product was calculated. This case's series take this value. Its route or site, before it relaxed: at the grafted Si, with H₂O passing the proton on. In it Si112 is bonded to O98, O134, O125 and C118; O134 is bonded to H136 and Si112. It's the lower of the two in r²SCAN+rVV10, but in RPBE the product of the plain reaction energy lies lower.", "eV": {"r²SCAN+rVV10": -0.05, "HSE06-D3(BJ)": -0.04, "rev-vdW-DF2": -0.03, "RPBE": -0.16, "ωB97M-V": -0.03}, "agreement": "The slab's 4 methods with dispersion agree on the sign, and span 0.02 eV. RPBE, without dispersion, has the same sign as r²SCAN+rVV10."}, {"quantity": "reaction energy before anything leaves", "definition": "The energy of the path's end less that of the reactants apart.", "eV": {"r²SCAN+rVV10": -1.12, "HSE06-D3(BJ)": -0.97, "rev-vdW-DF2": -0.96, "RPBE": -0.15, "ωB97M-V": -1.02}, "agreement": "The slab's 4 methods with dispersion agree on the sign, and span 0.16 eV, or 14% of r²SCAN+rVV10's value. RPBE, without dispersion, has the same sign as r²SCAN+rVV10.", "zero_point_term_to_add_eV": {"r²SCAN+rVV10": 0.21}}, {"quantity": "desorption energy of what leaves", "definition": "The energy of the products apart less that of the path's end. It includes the surface's relaxation afterwards, and no barrier to it was searched for.", "eV": {"r²SCAN+rVV10": 1.16, "HSE06-D3(BJ)": 0.99, "rev-vdW-DF2": 1.02, "RPBE": -0.04, "ωB97M-V": 1.1}, "agreement": "The slab's 4 methods with dispersion agree on the sign, and span 0.17 eV, or 15% of r²SCAN+rVV10's value. RPBE, without dispersion, has the opposite sign to r²SCAN+rVV10.", "zero_point_term_to_add_eV": {"r²SCAN+rVV10": -0.15}}], "rate_constants": {"about": "log₁₀ of rates in s⁻¹ over one saddle at one site, by harmonic transition-state theory. Each takes its method's energies, and r²SCAN+rVV10's quantum vibrations of the atoms that the zero-point terms cover, with those under 50 cm⁻¹ raised to that. The spread is that of the methods with dispersion. It isn't the whole error, since tunnelling, other paths, anharmonic motion and the other atoms' entropy are left out. None is given where a barrier is too low for the theory, or from a molecule that the method binds by under 3kT. They haven't been checked against measurements, and aren't rates of growth or etching.", "tables": [{"of": "From the adsorbed complex over saddle 1. The molecule can desorb instead, so this doesn't rank gases by how readily they react. In RPBE another saddle or minimum gives a larger rise, so there the step is probably slower. The products lie above this saddle, so the whole step can be far slower.", "rates": [{"celsius": 100, "log10_per_second": {"r²SCAN+rVV10": -5.2, "HSE06-D3(BJ)": -6.5, "rev-vdW-DF2": -5.0, "RPBE": -7.6, "ωB97M-V": -5.1}, "spread_in_decades": 1.5}, {"celsius": 200, "log10_per_second": {"r²SCAN+rVV10": -1.7, "HSE06-D3(BJ)": -2.8, "rev-vdW-DF2": -1.5, "RPBE": -3.6, "ωB97M-V": -1.7}, "spread_in_decades": 1.3}, {"celsius": 300, "log10_per_second": {"r²SCAN+rVV10": 0.6, "HSE06-D3(BJ)": -0.3, "rev-vdW-DF2": 0.7, "RPBE": -1.0, "ωB97M-V": 0.6}, "spread_in_decades": 1.0}, {"celsius": 400, "log10_per_second": {"r²SCAN+rVV10": 2.2, "HSE06-D3(BJ)": 1.4, "rev-vdW-DF2": 2.3, "RPBE": 0.8, "ωB97M-V": 2.2}, "spread_in_decades": 0.9}]}, {"of": "Backwards from the path's end over saddle 1. The molecule can desorb instead, so this doesn't rank gases by how readily they react. In RPBE another saddle or minimum gives a larger rise, so there the step is probably slower.", "rates": [{"celsius": 100, "log10_per_second": {"r²SCAN+rVV10": -1.7, "HSE06-D3(BJ)": -1.7, "rev-vdW-DF2": -0.9, "RPBE": null, "ωB97M-V": -2.0}, "spread_in_decades": 1.1}, {"celsius": 200, "log10_per_second": {"r²SCAN+rVV10": 1.0, "HSE06-D3(BJ)": 1.0, "rev-vdW-DF2": 1.6, "RPBE": null, "ωB97M-V": 0.8}, "spread_in_decades": 0.8}, {"celsius": 300, "log10_per_second": {"r²SCAN+rVV10": 2.8, "HSE06-D3(BJ)": 2.8, "rev-vdW-DF2": 3.3, "RPBE": null, "ωB97M-V": 2.7}, "spread_in_decades": 0.6}, {"celsius": 400, "log10_per_second": {"r²SCAN+rVV10": 4.1, "HSE06-D3(BJ)": 4.1, "rev-vdW-DF2": 4.5, "RPBE": null, "ωB97M-V": 4.0}, "spread_in_decades": 0.5}]}]}, "states": {"about": "All of these are r²SCAN+rVV10's, unless a key names another method. An atom's number is its place in the cell, and a bonded neighbour is any atom within about 1.3 times the sum of the covalent radii, which at a saddle can be a mere contact. Energies count from the surface before the step, with any arriving gas far away. An imaginary wavenumber is from DFT's curvature along a direction that the optimiser's model gave, so its size is a lower limit. Stiff vibrations are the harmonic ones above 1300 cm⁻¹, of the atoms around the reacting bonds alone. A slab's gap and edges are those of the whole thin slab at its k-points, surface states and underside included, so they aren't the material's own. Where a molecule has no bound empty level, its LUMO is a state of its box. The dipole is the whole cell's, and is positive where its positive end is on top.", "in_order": [{"state": "the surface before the step", "is": "a minimum", "lengths_Å": {"Si112–O125": 1.64}, "stiff_vibrations_per_cm": [1482, 1489, 1495, 3027, 3098, 3147], "bonded_neighbours_Å": {"Si112": "O98 1.61, O130 1.64, O125 1.64, C118 1.84", "O125": "C124 1.44, Si112 1.64"}, "bader_charges_e": {"Si112": 3.24, "O125": -1.42}, "gap_eV": {"r²SCAN+rVV10": 5.09, "HSE06-D3(BJ)": 5.83}, "band_edges_from_the_vacuum_eV": {"r²SCAN+rVV10": {"highest_filled": -6.55, "lowest_empty": -1.46}, "HSE06-D3(BJ)": {"highest_filled": -6.97, "lowest_empty": -1.13}}, "dipole_e_Å": 0.51}, {"state": "the first arriving gas", "is": "a molecule of H₂O", "lengths_Å": {"O134–H135": 0.96}, "stiff_vibrations_per_cm": [1642, 3811, 3913], "bonded_neighbours_Å": {"O134": "H135 0.96, H136 0.96", "H135": "O134 0.96"}, "bader_charges_e": {"O134": -1.13, "H135": 0.57}, "homo_lumo_gap_eV": {"r²SCAN+rVV10": 7.22, "HSE06-D3(BJ)": 7.97}}, {"state": "the second arriving gas", "is": "a molecule of H₂O", "lengths_Å": {"O137–H138": 0.96}, "stiff_vibrations_per_cm": [1642, 3811, 3913], "bonded_neighbours_Å": {"O137": "H138 0.96, H139 0.96", "H138": "O137 0.96"}, "bader_charges_e": {"O137": -1.13, "H138": 0.57}, "homo_lumo_gap_eV": {"r²SCAN+rVV10": 7.22, "HSE06-D3(BJ)": 7.97}}, {"state": "the adsorbed complex", "is": "a minimum off the path, the lowest that was found with the gas whole, which may lie at another site", "energy_eV": -1.38, "lengths_Å": {"H135–O137": 1.83, "O137–H138": 0.96, "O134–H135": 0.98, "O134–H104": 1.73, "O134–H111": 1.76}, "bonded_neighbours_Å": {"H104": "O100 0.98", "H111": "O108 0.98", "O134": "H136 0.98, H135 0.98", "H135": "O134 0.98", "O137": "H138 0.96, H139 0.97", "H138": "O137 0.96"}, "bader_charges_e": {"H104": 0.65, "H111": 0.66, "O134": -1.26, "H135": 0.63, "O137": -1.2, "H138": 0.58, "sum over the atoms from the gas": 0.01}, "gap_eV": {"r²SCAN+rVV10": 5.12, "HSE06-D3(BJ)": 5.89}, "dipole_e_Å": 0.58}, {"state": "the path's start", "is": "a minimum", "energy_eV": -0.72, "lengths_Å": {"H135–O137": 2.16, "H138–O125": 1.86, "Si112–O134": 5.5, "O137–H138": 0.98, "O134–H135": 0.97, "Si112–O125": 1.65}}, {"state": "saddle 1", "is": "a saddle", "energy_eV": -0.15, "lengths_Å": {"H135–O137": 1.97, "H138–O125": 1.62, "Si112–O134": 2.39, "O137–H138": 1.0, "O134–H135": 0.97, "Si112–O125": 1.7}, "angles_deg": {"H138–O137–H135": 70, "O134–H135–O137": 147, "O137–H138–O125": 170, "Si112–O125–H138": 133, "H135–O134–Si112": 119, "O125–Si112–O134": 73}, "imaginary_wavenumber_per_cm": 146, "bonded_neighbours_Å": {"Si112": "O98 1.63, O130 1.68, O125 1.70, C118 1.87", "O125": "C124 1.44, Si112 1.70", "O134": "H135 0.97, H136 0.98", "H135": "O134 0.97", "O137": "H139 0.96, H138 1.00", "H138": "O137 1.00"}, "bader_charges_e": {"Si112": 3.23, "O125": -1.39, "O134": -1.23, "H135": 0.6, "O137": -1.23, "H138": 0.65}, "gap_eV": {"r²SCAN+rVV10": 5.23, "HSE06-D3(BJ)": 5.82}, "dipole_e_Å": 0.46}, {"state": "intermediate 1", "is": "a minimum", "energy_eV": -0.4, "lengths_Å": {"H135–O137": 1.68, "H138–O125": 1.52, "Si112–O134": 1.82, "O137–H138": 1.02, "O134–H135": 0.99, "Si112–O125": 1.77}}, {"state": "saddle 2", "is": "a saddle", "energy_eV": -0.34, "lengths_Å": {"H135–O137": 1.4, "H138–O125": 1.21, "Si112–O134": 1.77, "O137–H138": 1.2, "O134–H135": 1.07, "Si112–O125": 1.85}, "angles_deg": {"H138–O137–H135": 77, "O134–H135–O137": 162, "O137–H138–O125": 159, "Si112–O125–H138": 118, "H135–O134–Si112": 118, "O125–Si112–O134": 82}, "imaginary_wavenumber_per_cm": 626, "bonded_neighbours_Å": {"Si112": "O98 1.64, O130 1.74, O134 1.77, O125 1.85, C118 1.86", "O125": "H138 1.21, C124 1.43, Si112 1.85", "O134": "H136 1.00, H135 1.07, Si112 1.77", "H135": "O134 1.07", "O137": "H139 0.96, H138 1.20", "H138": "O137 1.20, O125 1.21"}, "bader_charges_e": {"Si112": 3.25, "O125": -1.34, "O134": -1.4, "H135": 0.66, "O137": -1.23, "H138": 0.64}, "gap_eV": {"r²SCAN+rVV10": 5.18, "HSE06-D3(BJ)": 5.85}, "dipole_e_Å": 0.5}, {"state": "the path's end", "is": "a minimum", "energy_eV": -1.12, "lengths_Å": {"H135–O137": 0.98, "H138–O125": 0.96, "Si112–O134": 1.64, "O137–H138": 2.41, "O134–H135": 1.81, "Si112–O125": 3.08}, "bonded_neighbours_Å": {"Si112": "O98 1.61, O134 1.64, O130 1.66, C118 1.83", "O125": "H138 0.96, C124 1.43", "O134": "H136 0.98, Si112 1.64", "H135": "O137 0.98", "O137": "H139 0.96, H135 0.98", "H138": "O125 0.96"}, "bader_charges_e": {"Si112": 3.25, "O125": -1.16, "O134": -1.46, "H135": 0.64, "O137": -1.21, "H138": 0.58}, "gap_eV": {"r²SCAN+rVV10": 4.87, "HSE06-D3(BJ)": 5.92}, "dipole_e_Å": 0.47}, {"state": "the surface after the step", "is": "a minimum", "lengths_Å": {"Si112–O134": 1.63}, "stiff_vibrations_per_cm": [3417], "bonded_neighbours_Å": {"Si112": "O98 1.62, O134 1.63, O130 1.65, C118 1.84", "O134": "H136 0.98, Si112 1.63"}, "bader_charges_e": {"Si112": 3.24, "O134": -1.49}, "gap_eV": {"r²SCAN+rVV10": 5.08, "HSE06-D3(BJ)": 5.82}, "band_edges_from_the_vacuum_eV": {"r²SCAN+rVV10": {"highest_filled": -6.45, "lowest_empty": -1.37}, "HSE06-D3(BJ)": {"highest_filled": -6.86, "lowest_empty": -1.04}}, "dipole_e_Å": 0.31}, {"state": "the first leaving gas", "is": "a molecule of CH₄O", "lengths_Å": {"H138–O125": 0.96}, "stiff_vibrations_per_cm": [1376, 1474, 1495, 1508, 2990, 3036, 3114, 3831], "bonded_neighbours_Å": {"O125": "H138 0.96, C124 1.42", "H138": "O125 0.96"}, "bader_charges_e": {"O125": -1.11, "H138": 0.56}, "homo_lumo_gap_eV": {"r²SCAN+rVV10": 6.43, "HSE06-D3(BJ)": 7.07}}, {"state": "the second leaving gas", "is": "a molecule of H₂O", "lengths_Å": {"H135–O137": 0.96}, "stiff_vibrations_per_cm": [1642, 3814, 3914], "bonded_neighbours_Å": {"H135": "O137 0.96", "O137": "H139 0.96, H135 0.96"}, "bader_charges_e": {"H135": 0.57, "O137": -1.14}, "homo_lumo_gap_eV": {"r²SCAN+rVV10": 7.22, "HSE06-D3(BJ)": 7.97}}]}, "structures": {"about": "Positions in Å of the reacting groups and the atoms that hold them, with the vacuum along +z. The slab is periodic in its plane, so two bonded atoms may be printed a cell apart. The minima and saddles are r²SCAN+rVV10's.", "the path's start": "O98 1.22 11.23 13.78; Si112 1.54 11.27 15.37; C118 -0.05 11.23 16.30; C124 1.91 8.68 15.71; O125 2.48 10.00 15.83; H126 1.89 8.22 16.70; H127 0.89 8.72 15.32; H128 2.53 8.09 15.03; O130 2.39 12.65 15.57; O134 6.94 11.26 16.39; H135 6.61 10.35 16.41; H136 6.48 11.62 15.62; O137 5.01 8.90 16.33; H138 4.20 9.45 16.28; H139 4.98 8.49 17.20", "saddle 1": "O98 1.16 11.21 13.87; Si112 1.16 11.14 15.50; C118 -0.50 11.41 16.31; C124 0.19 8.65 15.55; O125 1.33 9.49 15.82; H126 -0.51 8.68 16.39; H127 -0.34 8.96 14.64; H128 0.55 7.63 15.41; O130 1.85 12.65 15.73; O134 3.39 10.79 16.29; H135 3.72 9.88 16.36; H136 3.96 11.24 15.64; O137 3.47 8.00 15.83; H138 2.60 8.48 15.78; H139 3.33 7.21 16.36", "saddle 2": "O98 1.13 11.23 13.80; Si112 1.49 11.17 15.40; C118 0.13 11.56 16.62; C124 -0.18 8.82 15.24; O125 1.11 9.36 15.52; H126 -0.94 9.38 15.78; H127 -0.39 8.86 14.17; H128 -0.19 7.78 15.56; O130 2.14 12.78 15.34; O134 3.11 10.62 15.84; H135 3.30 9.56 15.84; H136 3.81 11.09 15.31; O137 3.16 8.19 15.61; H138 2.04 8.59 15.52; H139 3.26 7.63 16.39", "the path's end": "O98 1.23 11.29 13.82; Si112 1.66 11.45 15.37; C118 0.21 11.36 16.49; C124 -0.91 8.41 15.33; O125 0.50 8.59 15.36; H126 -1.35 9.11 16.03; H127 -1.32 8.62 14.33; H128 -1.19 7.39 15.62; O130 2.28 12.99 15.39; O134 2.89 10.47 15.82; H135 2.90 8.67 15.70; H136 3.71 10.76 15.38; O137 3.20 7.78 15.43; H138 0.90 7.96 14.75; H139 3.03 7.19 16.16"}, "notes_on_the_results": {"doubts": ["The path's start lies 0.66 eV above the adsorbed complex. No path up to it was converged, so a higher saddle may lie there. Or a much easier way may start from that complex."]}, "run_times": ["search for the lowest product with the learned potential PET-MAD and D3(BJ), 2 runs (139 atoms): 753 to 861 s each on 16 vCPUs (AMD EPYC, Intel Xeon).", "first guesses at the step's saddles with the learned potential PET-MAD and D3(BJ), 2 runs (139 atoms): 324 to 650 s each on 16 vCPUs (AMD EPYC, Intel Xeon).", "relaxations with a learned potential, and not DFT, 3 runs (130 to 139 atoms): 50 to 57 s each on one shared H100.", "checks of the proposed structures with the learned potential PET-MAD and D3(BJ), 3 runs (139 atoms): 46 to 4,896 s each on 8 vCPUs (AMD EPYC, Intel Xeon).", "r²SCAN+rVV10 relaxation in our DFT code, with the learned potential PET-MAD choosing the steps, 16 runs (112 to 139 atoms): 40 to 242 s each on 16 vCPUs (AMD EPYC, AMD EPYC 9755, Intel Xeon, Intel Xeon 6975P-C, Intel Xeon Platinum 8488C).", "r²SCAN+rVV10 single point in our DFT code, with a search for lower electronic states, 21 runs (112 to 139 atoms): 43 to 333 s each on 16 vCPUs (AMD EPYC, AMD EPYC 9755, Intel Xeon, Intel Xeon 6975P-C).", "r²SCAN+rVV10 relaxation of a molecule in our DFT code, with the learned potential PET-MAD choosing the steps (27 atoms): 42 s on 16 vCPUs (AMD EPYC).", "r²SCAN+rVV10 single point of a molecule in our DFT code, with a search for lower electronic states (27 atoms): 62 s on 16 vCPUs (AMD EPYC).", "search for the step's paths with the learned potential PET-MAD and D3(BJ) (139 atoms): 11,523 s on 16 vCPUs (AMD EPYC).", "searches for saddles and their ends with a learned potential, and not DFT, 3 runs (139 atoms): 48 to 256 s each on one shared H100.", "turning groups about their bonds, with no energies: 3 s on 4 vCPUs (AMD EPYC).", "r²SCAN+rVV10 relaxation of a molecule in our DFT code, with the learned potential PET-MAD choosing the steps, 4 runs (3 to 6 atoms): 12 to 26 s each on 8 vCPUs (AMD EPYC, AMD EPYC 9755).", "r²SCAN+rVV10 single point of a molecule in our DFT code, with a search for lower electronic states, 4 runs (3 to 6 atoms): 15 to 36 s each on 8 vCPUs (AMD EPYC, AMD EPYC 9755).", "r²SCAN+rVV10 search for saddles and their ends in our DFT code, with the learned potential PET-MAD choosing the steps (139 atoms): 2,806 s on 16 vCPUs (Intel Xeon Platinum 8488C).", "rev-vdW-DF2 single point in our DFT code, with a search for lower electronic states, 2 runs (130 to 133 atoms): 63 to 115 s each on 16 vCPUs (AMD EPYC, Intel Xeon).", "RPBE single point in our DFT code, with a search for lower electronic states, 2 runs (130 to 133 atoms): 47 to 48 s each on 16 vCPUs (AMD EPYC, Intel Xeon).", "HSE06-D3(BJ) single point in our DFT code, with a search for lower electronic states (130 atoms): 214 s on 16 vCPUs (AMD EPYC).", "ωB97M-V single point in our DFT code, with a search for lower electronic states (130 atoms): 1,068 s on 16 vCPUs (Intel Xeon).", "rev-vdW-DF2 single point of a molecule in our DFT code, with a search for lower electronic states, 3 runs (3 to 6 atoms): 11 to 29 s each on 8 vCPUs (AMD EPYC, AMD EPYC 9755).", "RPBE single point of a molecule in our DFT code, with a search for lower electronic states, 3 runs (3 to 6 atoms): 6 to 10 s each on 8 vCPUs (AMD EPYC, AMD EPYC 9755).", "HSE06-D3(BJ) single point of a molecule in our DFT code, with a search for lower electronic states, 3 runs (3 to 6 atoms): 12 to 24 s each on 8 vCPUs (AMD EPYC, AMD EPYC 9755).", "ωB97M-V single point of a molecule in our DFT code, with a search for lower electronic states, 3 runs (3 to 6 atoms): 34 to 165 s each on 8 vCPUs (AMD EPYC, AMD EPYC 9755, Intel Xeon).", "HSE06-D3(BJ) single point in our DFT code, with a search for lower electronic states (133 atoms): 13 s on one H200.", "ωB97M-V single point in our DFT code, with a search for lower electronic states (133 atoms): 30 s on one H200.", "rev-vdW-DF2 single points on 5 structures in our DFT code, with a search for lower electronic states (139 atoms): 233 s on 16 vCPUs (AMD EPYC).", "RPBE single points on 5 structures in our DFT code, with a search for lower electronic states (139 atoms): 196 s on 16 vCPUs (AMD EPYC).", "HSE06-D3(BJ) single points on 5 structures in our DFT code, with a search for lower electronic states (139 atoms): 2,121 s on 16 vCPUs (Intel Xeon).", "ωB97M-V single points on 5 structures in our DFT code, with a search for lower electronic states (139 atoms): 6,811 s on 16 vCPUs (Intel Xeon).", "r²SCAN+rVV10 force constants by finite differences in our DFT code, 6 runs (130 to 139 atoms): 275 to 1,873 s each on 16 vCPUs (AMD EPYC, Intel Xeon, Intel Xeon Platinum 8488C).", "r²SCAN+rVV10 force constants by finite differences in our DFT code, 3 runs (3 to 6 atoms): 35 to 66 s each on 8 vCPUs (AMD EPYC, AMD EPYC 9755)."]}